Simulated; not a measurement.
{"title": "HF splitting its H–F bond over GaCl₂ and N, with a second HF as the proton's relay, on GaN(0001), with three Cl for every four top Ga atoms", "sort": "a cation's further halogenation", "process": "chemical etching, by neutral molecules or atoms in a vacuum, with no ions, light or solvent", "equation": "*GaCl₂ + *N + HF(g) + HF(g) → *GaCl₂–F + *N–H + HF(g), where F115 is shared with Ga95 and Ga94", "notation": "A star marks an atom that is bound to the rest of the solid, a dot a dangling bond, and (g) one molecule or atom in the gas. A cation is written with every halogen that touches it, shared ones included, and without its other anions, so that isn't its valence.", "surface": "GaN(0001), with three Cl for every four top Ga atoms.", "molecules": ["HF, hydrogen fluoride"], "series": [{"series": "A molecule parts over two of the surface's atoms (the etchant: HF; the surface: GaN(0001), with three Cl for every four top Ga atoms; the site: 1; the cation's halogens: Cl₂; the atoms to which its halves are drawn: Ga and N)", "what_changes": "the proton's relay", "here": "HF"}], "method": {"slab": "The slab was cut from the bulk crystal, with 4 bilayers, and H on three in four of the back's N atoms, which fills its bands. The lowest 2 bilayers and those H are held. The best arrangements from annealing with the learned potential PET-MAD-S were at most 0.01 eV lower in DFT. For this record DFT relaxed all but the 57 held atoms of the slab's 114 (Ga₄₈N₄₈H₉Cl₉), in a periodic cell of 11.01 by 11.01 Å at 120° (1.05 nm²) that is 27.5 Å high.", "dft": "Plane-wave PAW DFT, with a cutoff of 570 eV (around which the plane waves fade out), a 2×2 mesh of k-points shifted from Γ by 0.5 and 0.5 of a step, Gaussian smearing of 0.01 eV and a dipole correction. Each gas is one molecule in a box, at the same cutoff. Structures were converged on r²SCAN+rVV10's own forces, to 0.03 eV/Å unless a doubt says otherwise, by our optimiser, in which a learned potential only chooses the next point. Each energy is then a single point with a search for lower electronic states, magnetic ones included. The values in HSE06-D3(BJ), rev-vdW-DF2, RPBE and ωB97M-V are such single points on r²SCAN+rVV10's structures, and not those methods' own minima or saddles. RPBE has no dispersion term, so can put a state that dispersion binds, as it does a large adsorbed molecule, far too high.", "search": "Paths were searched with the potential PET-MAD (PET-MAD-S 1.6, learned from r²SCAN without spin), with D3(BJ) added. From 3 choices of reacting atoms it relaxed 179 poses with the bonds half made, tried to climb from 26 of them to saddles, and drove the bonds from 16 other starts, and found 26 paths, repeats included. 3 of the lowest paths were then tried in DFT. The record gives one that runs downhill from the gas if there is one, and otherwise the lowest, preferring those without side reactions. Each saddle has a negative curvature in DFT, and was followed down on both sides. A lower path, or another reaction altogether, may exist. Any barrier between the gas and the path's start wasn't searched for in DFT. Beside those counts, a second search from 40 new starts, with another learned potential, offered DFT no further path. The lowest product was also sought by a second search, from new starts.", "zero_point_terms": "They are harmonic, from the vibrations of 13 atoms at and around the reacting bonds, with all the others held.", "warnings": "The optimiser's points go through the program's interface for dynamics, which can warn of a trajectory's energy whenever the search jumps to an unrelated structure. A real change of electronic state at a given structure shows against its single point, and is then listed as a doubt."}, "known_errors": ["This sort of step hasn't been checked against measurements. Where 17 saddles from the same search were set against experiments, mostly for small molecules on silicon and metals, r²SCAN+rVV10's energy from the gas was off by 0.38 eV on average (70% of their mean size), and too low in 16.", "In a random 44 steps with a whole barrier, a harder search from another seed moved that by a mean 0.04 eV (3%), and lowered no highest saddle by over 0.05 eV, but in two it found only a barrier 0.3 or 0.5 eV (5 or 48%) higher. Of eight with a partial or stray path, it lowered one by 1.05 eV (75% of those barriers' mean). Of 11 with no barrier, it gave a saddle in one. ", "Energies are electronic ones, extrapolated to no smearing, with no zero-point, thermal or entropy terms and no spin–orbit coupling. They hold for this slab and coverage, and the slab's size wasn't varied for this case."], "doubts": ["Some of these results are doubtful; see the notes after them."], "reacting_bonds": {"mechanism_searched": "The molecule's F goes to Ga. Its H goes to N. The proton goes by way of a second HF, which takes it and gives up one of its own.", "site_and_mechanism": "over two bonded atoms", "bonds_to_form": ["Ga85–F115", "F117–H116", "N76–H118"], "bonds_to_break": ["F115–H116", "F117–H118"], "bonds_free_to_break_or_stay": ["Ga85–N76"]}, "outcome": "Two saddles were found on the path. The reacting atom loses a halogen on the way, so the path doesn't end in the named product.", "values": [{"quantity": "barrier, for a later part of the step, on a path to another product", "definition": "The energy of saddle 1 less that of the adsorbed complex. It's the path's largest rise from a minimum to a later saddle. The path itself starts 0.31 eV above the latter, and no barrier between those two was calculated.", "eV": {"r²SCAN+rVV10": 1.86, "HSE06-D3(BJ)": 1.88, "rev-vdW-DF2": 1.85, "RPBE": 1.96, "ωB97M-V": 1.89}, "agreement": "The slab's 4 methods with dispersion span 0.04 eV, or 2% of r²SCAN+rVV10's value.", "zero_point_term_to_add_eV": {"r²SCAN+rVV10": -0.04}}, {"quantity": "saddle's energy from the gas, for a later part of the step, on a path to another product", "definition": "The energy of saddle 1 less that of the reactants apart. It's negative where the saddle lies below the gas's level.", "eV": {"r²SCAN+rVV10": 0.66, "HSE06-D3(BJ)": 0.99, "rev-vdW-DF2": 1.13, "RPBE": 2.25, "ωB97M-V": 0.92}, "agreement": "The slab's 4 methods with dispersion agree on the sign, and span 0.47 eV, or 71% of r²SCAN+rVV10's value. RPBE, without dispersion, has the same sign as r²SCAN+rVV10.", "zero_point_term_to_add_eV": {"r²SCAN+rVV10": 0.04}}, {"quantity": "reverse barrier, for a part of the step, on a path to another product", "definition": "The energy of saddle 1 less that of intermediate 1. It's the largest such rise on the way back from the path's end.", "eV": {"r²SCAN+rVV10": 0.78, "HSE06-D3(BJ)": 0.77, "rev-vdW-DF2": 0.72, "RPBE": 0.79, "ωB97M-V": 0.84}, "agreement": "The slab's 4 methods with dispersion span 0.12 eV, or 15% of r²SCAN+rVV10's value.", "zero_point_term_to_add_eV": {"r²SCAN+rVV10": -0.15}}, {"quantity": "largest rise, on a path to another product", "definition": "Each method's own largest rise from one state to a later one, between the reactants and the products, among the states that it calculated. In r²SCAN+rVV10 it's from the adsorbed complex to saddle 1.", "eV": {"r²SCAN+rVV10": 1.86, "HSE06-D3(BJ)": 1.88, "rev-vdW-DF2": 1.85, "RPBE": 2.25, "ωB97M-V": 1.89}, "agreement": "The slab's 4 methods with dispersion span 0.04 eV, or 2% of r²SCAN+rVV10's value.", "zero_point_term_to_add_eV": {"r²SCAN+rVV10": -0.04}}, {"quantity": "adsorption energy", "definition": "The energy of the adsorbed complex less that of the reactants apart. It's negative where the gas binds, before it reacts. Only places near the reacting sites were searched.", "eV": {"HSE06-D3(BJ)": -0.89, "rev-vdW-DF2": -0.72, "RPBE": 0.29, "ωB97M-V": -0.97}, "zero_point_term_to_add_eV": {"r²SCAN+rVV10": 0.08}}, {"quantity": "reaction energy, with further reactions", "definition": "The energy of the products apart less that of the reactants apart. It's negative where the step releases energy. The surface after was relaxed from this path's end, and may not be in its lowest form. It isn't that of the equation as written, since other bonds have changed too (in the surface after the step, Ga85–Cl108 parted).", "eV": {"r²SCAN+rVV10": 0.5, "HSE06-D3(BJ)": 0.76, "rev-vdW-DF2": 0.79, "RPBE": 1.51, "ωB97M-V": 0.7}, "agreement": "The slab's 4 methods with dispersion agree on the sign, and span 0.29 eV, or 58% of r²SCAN+rVV10's value. RPBE, without dispersion, has the same sign as r²SCAN+rVV10.", "zero_point_term_to_add_eV": {"r²SCAN+rVV10": 0.13}}, {"quantity": "reaction energy to the lowest product found", "definition": "The same equation's energy, to the lowest product of a separate search over sites and conformers, which a learned potential proposed and DFT relaxed. No path to that product was calculated. This case's series take this value. Its route or site: over two bonded atoms. In it N84 is bonded to H118, Ga72, Ga94 and Ga96; Ga85 is bonded to F115, N73, N76, Cl106 and Cl108; F115 is bonded to Ga85 and Ga94; H118 is bonded to N84. The lowest product also has Ga90–Cl110, Ga93–Cl112 and Ga96–Cl112 formed, and Ga92–Cl109 parted, which its energy includes.", "eV": {"r²SCAN+rVV10": 0.31, "HSE06-D3(BJ)": 0.57, "rev-vdW-DF2": 0.58, "ωB97M-V": 0.45}}, {"quantity": "reaction energy before anything leaves, with further reactions", "definition": "The energy of the path's end less that of the reactants apart. It isn't that of the equation as written, since other bonds have changed too (in the path's end, Cl114–H116 formed, and Ga85–Cl106 and Ga85–Cl108 parted).", "eV": {"r²SCAN+rVV10": 0.29, "HSE06-D3(BJ)": 0.73, "rev-vdW-DF2": 0.71, "RPBE": 1.89, "ωB97M-V": 0.64}, "agreement": "The slab's 4 methods with dispersion agree on the sign, and span 0.44 eV, or 152% of r²SCAN+rVV10's value. RPBE, without dispersion, has the same sign as r²SCAN+rVV10.", "zero_point_term_to_add_eV": {"r²SCAN+rVV10": 0.15}}, {"quantity": "desorption energy of what leaves, with further reactions", "definition": "The energy of the products apart less that of the path's end. It includes the surface's relaxation afterwards, and no barrier to it was searched for. In r²SCAN+rVV10 its surface after the step lies 0.19 eV above the lowest product found, so a better way to the gas may need up to that much less. It isn't that of the equation as written, since other bonds have changed too (in the surface after the step, Ga85–Cl108 parted; in the path's end, Cl114–H116 formed, and Ga85–Cl106 and Ga85–Cl108 parted).", "eV": {"r²SCAN+rVV10": 0.21, "HSE06-D3(BJ)": 0.02, "rev-vdW-DF2": 0.09, "RPBE": -0.38, "ωB97M-V": 0.06}, "agreement": "The slab's 4 methods with dispersion agree on the sign, and span 0.19 eV, or 90% of r²SCAN+rVV10's value. RPBE, without dispersion, has the opposite sign to r²SCAN+rVV10.", "zero_point_term_to_add_eV": {"r²SCAN+rVV10": -0.02}}], "notes": ["Where two minima follow each other on the path, the saddle between them wasn't located. They can differ in conformation or in bonding."], "states": {"about": "All of these are r²SCAN+rVV10's, unless a key names another method. An atom's number is its place in the cell, and a bonded neighbour is any atom within about 1.3 times the sum of the covalent radii, which at a saddle can be a mere contact. Energies count from the surface before the step, with any arriving gas far away. An imaginary wavenumber is from DFT's curvature along a direction that the optimiser's model gave, so its size is a lower limit. Stiff vibrations are the harmonic ones above 1300 cm⁻¹, of the atoms around the reacting bonds alone. A slab's gap and edges are those of the whole thin slab at its k-points, surface states and underside included, so they aren't the material's own. Those points omit Γ, so they can overstate even the slab's gap, and serve only to compare states. Where a molecule has no bound empty level, its LUMO is a state of its box. The dipole is the whole cell's, and is positive where its positive end is on top.", "in_order": [{"state": "the surface before the step", "is": "a minimum", "lengths_Å": {"Ga85–N76": 1.95}, "bonded_neighbours_Å": {"N76": "Ga89 1.94, Ga64 1.95, Ga85 1.95, Ga88 1.96", "Ga85": "N76 1.95, N84 1.97, N73 1.98, Cl106 2.58, Cl108 2.64"}, "bader_charges_e": {"N76": -1.63, "Ga85": 1.68}, "gap_eV": {"r²SCAN+rVV10": 3.03, "HSE06-D3(BJ)": 3.75}, "band_edges_from_the_vacuum_eV": {"r²SCAN+rVV10": {"highest_filled": -7.92, "lowest_empty": -4.89}, "HSE06-D3(BJ)": {"highest_filled": -8.5, "lowest_empty": -4.75}}, "dipole_e_Å": -2.03}, {"state": "the first arriving gas", "is": "a molecule of HF", "lengths_Å": {"F115–H116": 0.92}, "stiff_vibrations_per_cm": [4095], "bonded_neighbours_Å": {"F115": "H116 0.92", "H116": "F115 0.92"}, "bader_charges_e": {"F115": -0.72, "H116": 0.72}, "homo_lumo_gap_eV": {"r²SCAN+rVV10": 9.73, "HSE06-D3(BJ)": 10.74}}, {"state": "the second arriving gas", "is": "a molecule of HF", "lengths_Å": {"F117–H118": 0.92}, "stiff_vibrations_per_cm": [4095], "bonded_neighbours_Å": {"F117": "H118 0.92", "H118": "F117 0.92"}, "bader_charges_e": {"F117": -0.72, "H118": 0.72}, "homo_lumo_gap_eV": {"r²SCAN+rVV10": 9.73, "HSE06-D3(BJ)": 10.74}}, {"state": "the adsorbed complex", "is": "a minimum off the path, the lowest that was found with the gas whole, which may lie at another site", "lengths_Å": {"F117–H116": 3.55, "F115–H116": 1.07, "F117–H118": 1.06, "F117–Ga88": 1.92, "F115–Ga85": 1.93}, "stiff_vibrations_per_cm": [1738, 1829], "bonded_neighbours_Å": {"Ga85": "N73 1.90, N76 1.92, N84 1.92, F115 1.93", "Ga88": "N75 1.91, N78 1.91, N76 1.93, F117 1.92", "F115": "H116 1.07, Ga85 1.93", "H116": "F115 1.07, Cl112 1.66", "F117": "H118 1.06, Ga88 1.92", "H118": "F117 1.06, Cl106 1.62"}, "bader_charges_e": {"Ga85": 1.75, "Ga88": 1.77, "F115": -0.74, "H116": 0.65, "F117": -0.74, "H118": 0.65, "sum over the atoms from the gas": -0.18}, "gap_eV": {"r²SCAN+rVV10": 1.99, "HSE06-D3(BJ)": 2.72}, "dipole_e_Å": -2.16, "other_bonds_since_the_reactants": "Ga86–Cl113, Ga88–F117, Ga89–Cl106, Ga91–Cl108, Ga95–Cl110, Cl106–H118 and Cl112–H116 formed, and Ga85–Cl106, Ga85–Cl108, Ga86–Cl106, Ga88–Cl108, Ga89–Cl109, Ga90–Cl111, Ga91–Cl110, Ga92–Cl114 and 1 more parted"}, {"state": "the path's start", "is": "a minimum", "energy_eV": -0.89, "lengths_Å": {"Ga85–F115": 1.94, "F117–H116": 2.5, "N76–H118": 2.85, "F115–H116": 1.06, "F117–H118": 1.06, "Ga85–N76": 1.93}, "other_bonds_since_the_reactants": "Ga86–Cl113, Ga88–F117, Ga89–Cl106, Ga91–Cl108, Ga95–Cl110, Cl106–H118 and Cl114–H116 formed, and Ga85–Cl106, Ga85–Cl108, Ga86–Cl106, Ga88–Cl108, Ga89–Cl109, Ga90–Cl107, Ga91–Cl110, Ga92–Cl114 and 1 more parted"}, {"state": "saddle 1", "is": "a saddle", "energy_eV": 0.66, "lengths_Å": {"Ga85–F115": 1.94, "F117–H116": 2.4, "N76–H118": 1.33, "F115–H116": 1.04, "F117–H118": 1.14, "Ga85–N76": 1.95}, "angles_deg": {"H116–F115–Ga85": 110, "N76–Ga85–F115": 102, "F115–H116–F117": 87, "H118–F117–H116": 84, "F117–H118–N76": 152, "Ga85–N76–H118": 86}, "imaginary_wavenumber_per_cm": 864, "stiff_vibrations_per_cm": [1644, 2025], "bonded_neighbours_Å": {"N76": "H118 1.33, Ga85 1.95, Ga89 2.01, Ga64 2.02, Ga88 2.21", "Ga85": "N73 1.88, N84 1.90, N76 1.95, F115 1.94", "F115": "H116 1.04, Ga85 1.94", "H116": "F115 1.04", "F117": "H118 1.14, Ga88 1.88", "H118": "F117 1.14, N76 1.33"}, "bader_charges_e": {"N76": -1.69, "Ga85": 1.74, "F115": -0.73, "H116": 0.67, "F117": -0.72, "H118": 0.6}, "gap_eV": {"r²SCAN+rVV10": 1.98, "HSE06-D3(BJ)": 2.7}, "dipole_e_Å": -2.25, "other_bonds_since_the_reactants": "Ga86–Cl113, Ga88–F117, Ga89–Cl106, Ga91–Cl108 and Ga95–Cl110 formed, and Ga85–Cl106, Ga85–Cl108, Ga86–Cl106, Ga88–Cl108, Ga89–Cl109, Ga91–Cl110, Ga92–Cl114 and Ga95–Cl113 parted"}, {"state": "intermediate 1", "is": "a minimum", "energy_eV": -0.12, "lengths_Å": {"Ga85–F115": 1.92, "F117–H116": 2.31, "N76–H118": 1.01, "F115–H116": 1.04, "F117–H118": 1.87, "Ga85–N76": 1.91}, "stiff_vibrations_per_cm": [2059, 3624], "bonded_neighbours_Å": {"N76": "H118 1.01, Ga85 1.91, Ga64 1.92, Ga89 1.96", "Ga85": "N73 1.89, N84 1.91, N76 1.91, F115 1.92", "F115": "H116 1.04, Ga85 1.92", "H116": "F115 1.04", "F117": "Ga88 1.75", "H118": "N76 1.01"}, "bader_charges_e": {"N76": -1.47, "Ga85": 1.77, "F115": -0.73, "H116": 0.67, "F117": -0.74, "H118": 0.35}, "gap_eV": {"r²SCAN+rVV10": 2.13, "HSE06-D3(BJ)": 2.85}, "dipole_e_Å": -2.19, "other_bonds_since_the_reactants": "Ga86–Cl113, Ga88–Cl107, Ga88–F117, Ga89–Cl106, Ga91–Cl108 and Ga95–Cl110 formed, and N76–Ga88, Ga85–Cl106, Ga85–Cl108, Ga86–Cl106, Ga88–Cl108, Ga89–Cl109, Ga90–Cl107, Ga91–Cl110 and 2 more parted"}, {"state": "intermediate 2", "is": "a minimum", "energy_eV": -0.06, "lengths_Å": {"Ga85–F115": 1.92, "F117–H116": 1.33, "N76–H118": 1.01, "F115–H116": 1.02, "F117–H118": 2.2, "Ga85–N76": 1.93}, "other_bonds_since_the_reactants": "Ga86–Cl113, Ga88–Cl107, Ga88–F117, Ga89–Cl106, Ga91–Cl108 and Ga95–Cl110 formed, and N76–Ga88, Ga85–Cl106, Ga85–Cl108, Ga86–Cl106, Ga88–Cl108, Ga89–Cl109, Ga91–Cl110, Ga92–Cl114 and 1 more parted"}, {"state": "saddle 2", "is": "a saddle", "energy_eV": 0.45, "lengths_Å": {"Ga85–F115": 1.79, "F117–H116": 0.99, "N76–H118": 1.01, "F115–H116": 1.73, "F117–H118": 2.45, "Ga85–N76": 1.94}, "angles_deg": {"H116–F115–Ga85": 101, "N76–Ga85–F115": 118, "F115–H116–F117": 124, "H118–F117–H116": 106, "F117–H118–N76": 107, "Ga85–N76–H118": 103}, "imaginary_wavenumber_per_cm": 619, "stiff_vibrations_per_cm": [2728, 3485], "bonded_neighbours_Å": {"N76": "H118 1.01, Ga64 1.93, Ga85 1.94, Ga89 1.96", "Ga85": "F115 1.79, N73 1.90, N84 1.92, N76 1.94", "F115": "Ga85 1.79", "H116": "F117 0.99", "F117": "H116 0.99, Ga88 1.99", "H118": "N76 1.01"}, "bader_charges_e": {"N76": -1.45, "Ga85": 1.79, "F115": -0.76, "H116": 0.74, "F117": -0.78, "H118": 0.3}, "gap_eV": {"r²SCAN+rVV10": 2.68, "HSE06-D3(BJ)": 3.45}, "dipole_e_Å": -1.95, "other_bonds_since_the_reactants": "Ga86–Cl113, Ga88–Cl107, Ga88–F117, Ga89–Cl106, Ga91–Cl108, Ga92–Cl110, Ga93–Cl109 and Ga95–Cl110 formed, and N76–Ga88, Ga85–Cl106, Ga85–Cl108, Ga86–Cl106, Ga89–Cl109, Ga90–Cl107, Ga91–Cl110 and Ga92–Cl114 parted"}, {"state": "the path's end", "is": "a minimum", "energy_eV": 0.29, "lengths_Å": {"Ga85–F115": 1.77, "F117–H116": 1.1, "N76–H118": 1.01, "F115–H116": 2.46, "F117–H118": 2.3, "Ga85–N76": 1.95}, "stiff_vibrations_per_cm": [1466, 3508], "bonded_neighbours_Å": {"N76": "H118 1.01, Ga64 1.93, Ga85 1.95, Ga89 1.96", "Ga85": "F115 1.77, N73 1.91, N84 1.94, N76 1.95", "F115": "Ga85 1.77", "H116": "F117 1.10, Cl114 1.58", "F117": "H116 1.10, Ga88 1.96", "H118": "N76 1.01"}, "bader_charges_e": {"N76": -1.45, "Ga85": 1.81, "F115": -0.76, "H116": 0.62, "F117": -0.74, "H118": 0.3}, "gap_eV": {"r²SCAN+rVV10": 2.92, "HSE06-D3(BJ)": 3.67}, "dipole_e_Å": -1.9, "other_bonds_since_the_reactants": "Ga86–Cl113, Ga88–Cl107, Ga88–F117, Ga89–Cl106, Ga91–Cl108, Ga92–Cl110, Ga93–Cl109, Ga95–Cl110 and 1 more formed, and N76–Ga88, Ga85–Cl106, Ga85–Cl108, Ga86–Cl106, Ga89–Cl109, Ga90–Cl107, Ga91–Cl110 and Ga92–Cl114 parted"}, {"state": "the surface after the step", "is": "a minimum", "lengths_Å": {"Ga85–F115": 2.03, "N76–H118": 1.01, "Ga85–N76": 2.0}, "stiff_vibrations_per_cm": [3475], "bonded_neighbours_Å": {"N76": "H118 1.01, Ga64 1.93, Ga89 1.93, Ga85 2.00", "Ga85": "N73 1.91, N84 1.96, N76 2.00, F115 2.03, Cl106 2.38", "F115": "Ga85 2.03, Ga95 2.05, Ga94 2.30", "H118": "N76 1.01"}, "bader_charges_e": {"N76": -1.44, "Ga85": 1.77, "F115": -0.78, "H118": 0.29}, "gap_eV": {"r²SCAN+rVV10": 3.05, "HSE06-D3(BJ)": 3.78}, "band_edges_from_the_vacuum_eV": {"r²SCAN+rVV10": {"highest_filled": -7.67, "lowest_empty": -4.62}, "HSE06-D3(BJ)": {"highest_filled": -8.26, "lowest_empty": -4.48}}, "dipole_e_Å": -1.88, "other_bonds_since_the_reactants": "Ga86–Cl111, Ga87–Cl113, Ga88–Cl107, Ga89–Cl108, Ga90–Cl112, Ga92–Cl110, Ga93–Cl109, Ga94–F115 and 2 more formed, and N76–Ga88, Ga85–Cl108, Ga87–Cl107, Ga89–Cl109 and Ga92–Cl114 parted"}, {"state": "the leaving gas", "is": "a molecule of HF", "lengths_Å": {"F117–H116": 0.92}, "stiff_vibrations_per_cm": [4092], "bonded_neighbours_Å": {"H116": "F117 0.92", "F117": "H116 0.92"}, "bader_charges_e": {"H116": 0.72, "F117": -0.72}, "homo_lumo_gap_eV": {"r²SCAN+rVV10": 9.74, "HSE06-D3(BJ)": 10.74}}]}, "structures": {"about": "Positions in Å of the reacting groups and the atoms that hold them, with the vacuum along +z. The minima and saddles are r²SCAN+rVV10's. The slab is periodic in its plane, so two bonded atoms may be printed a cell apart.", "the path's start": "Ga64 0.92 4.78 12.77; N73 -1.88 6.33 14.73; N76 0.93 4.77 14.73; N84 -1.82 3.17 14.70; Ga85 -0.93 4.77 15.26; Ga88 1.84 3.15 15.27; Ga89 1.86 6.35 15.40; Cl106 1.78 6.05 17.62; Cl114 -0.76 1.78 17.57; F115 -0.79 4.47 17.16; H116 -0.83 3.45 17.42; F117 1.65 3.39 17.17; H118 1.73 4.42 17.44", "saddle 1": "Ga64 0.94 4.77 12.83; N73 -1.89 6.35 14.71; N76 0.93 4.78 14.85; N84 -1.84 3.17 14.70; Ga85 -0.98 4.78 15.22; Ga88 1.98 2.91 15.39; Ga89 1.88 6.46 15.44; Cl106 1.68 6.57 17.57; Cl114 -0.73 1.93 17.58; F115 -1.00 4.64 17.16; H116 -0.94 3.64 17.44; F117 1.41 3.77 16.97; H118 1.09 4.48 16.14", "saddle 2": "Ga64 0.90 4.80 12.70; N73 -1.90 6.34 14.67; N76 0.80 4.88 14.63; N84 -1.84 3.15 14.69; Ga85 -1.02 4.77 15.30; Ga88 2.26 2.66 16.01; Ga89 1.78 6.37 15.46; Cl106 0.89 6.38 17.45; Cl114 -1.00 1.65 17.55; F115 -1.27 4.51 17.05; H116 0.00 3.38 17.39; F117 0.96 3.57 17.23; H118 1.17 3.95 14.82", "the path's end": "Ga64 0.89 4.80 12.69; N73 -1.88 6.35 14.66; N76 0.79 4.88 14.62; N84 -1.84 3.15 14.70; Ga85 -1.02 4.78 15.35; Ga88 2.24 2.70 16.01; Ga89 1.76 6.36 15.43; Cl106 0.75 6.36 17.38; Cl114 -1.04 1.66 17.58; F115 -1.62 4.63 17.01; H116 0.00 2.83 17.41; F117 0.77 3.51 17.02; H118 1.15 3.95 14.80"}, "notes_on_the_results": {"doubts": ["The slab is undoped, so the field of the crystal's spontaneous polarisation isn't screened by carriers. In the pattern that was calculated for this cell, two Cl in three lean into uneven bridges.", "By saddle 2, Ga92–Cl110 and Ga93–Cl109 formed too. The equation doesn't show that, and the energies include it.", "By the path's end, Cl114–H116 formed, and Ga85–Cl106 and Ga85–Cl108 parted too. The equation doesn't show that, and the energies include it.", "By the surface after the step, Ga87–Cl107 parted too. The equation doesn't show that, and the energies include it.", "By the path's start Cl106, Cl108, Cl109, Cl110, Cl113 and Cl114 have already moved by over 1 Å, with Ga86–Cl113, Ga89–Cl106, Ga91–Cl108 and Ga95–Cl110 formed, and Ga85–Cl106, Ga85–Cl108, Ga86–Cl106, Ga88–Cl108, Ga89–Cl109, Ga91–Cl110, Ga92–Cl114 and Ga95–Cl113 parted. No saddle was located for that, and one may lie higher."]}, "run_times": ["search for the step's paths with the learned potential PET-MAD and D3(BJ) (118 atoms): 3,832 s on 16 vCPUs (AMD EPYC).", "starts for a second search with the learned potential PET-MAD and D3(BJ) (118 atoms): 510 s on 8 vCPUs (AMD EPYC).", "searches for saddles and their ends with a learned potential, and not DFT (118 atoms): 270 s on one shared H100.", "r²SCAN+rVV10 relaxation, with the learned potential PET-MAD choosing the steps, 10 runs (114 to 118 atoms): 62 to 656 s each on 16 vCPUs (AMD EPYC, Intel Xeon).", "r²SCAN+rVV10 single point, with a search for lower electronic states, 16 runs (114 to 118 atoms): 131 to 395 s each on 16 vCPUs (AMD EPYC, Intel Xeon, Intel Xeon 6975P-C).", "r²SCAN+rVV10 relaxation of a molecule in the DFT code, with the learned potential PET-MAD choosing the steps, 2 runs (2 atoms): 11 to 43 s each on 8 vCPUs (AMD EPYC, Intel Xeon).", "r²SCAN+rVV10 single point of a molecule in the DFT code, with a search for lower electronic states, 2 runs (2 atoms): 17 s each on 8 vCPUs (AMD EPYC, Intel Xeon).", "r²SCAN+rVV10 search for saddles and their ends in the DFT code, with the learned potential PET-MAD choosing the steps (118 atoms): 2,726 s on 16 vCPUs (Intel Xeon).", "search for the lowest product with the learned potential PET-MAD and D3(BJ), 2 runs (116 to 118 atoms): 327 to 498 s each on 16 vCPUs (AMD EPYC).", "first guesses at the step's saddles with the learned potential PET-MAD and D3(BJ) (116 atoms): 325 s on 16 vCPUs (AMD EPYC).", "relaxations with a learned potential, and not DFT (116 atoms): 65 s on one shared H100.", "checks of the proposed structures with the learned potential PET-MAD and D3(BJ) (116 atoms): 24 s on 8 vCPUs (AMD EPYC).", "rev-vdW-DF2 single point, with a search for lower electronic states, 3 runs (114 to 118 atoms): 91 to 107 s each on 16 vCPUs (AMD EPYC, Intel Xeon).", "RPBE single point, with a search for lower electronic states, 3 runs (114 to 118 atoms): 88 to 304 s each on 16 vCPUs (AMD EPYC, Intel Xeon).", "HSE06-D3(BJ) single point, with a search for lower electronic states, 2 runs (114 to 116 atoms): 1,012 to 1,270 s each on 16 vCPUs (AMD EPYC, Intel Xeon).", "ωB97M-V single point, with a search for lower electronic states, 2 runs (114 to 116 atoms): 3,944 to 5,070 s each on 16 vCPUs (AMD EPYC, Intel Xeon).", "rev-vdW-DF2 single point of a molecule in the DFT code, with a search for lower electronic states, 2 runs (2 atoms): 9 to 37 s each on 8 vCPUs (AMD EPYC, Intel Xeon).", "RPBE single point of a molecule in the DFT code, with a search for lower electronic states, 2 runs (2 atoms): 6 to 16 s each on 8 vCPUs (AMD EPYC, Intel Xeon).", "HSE06-D3(BJ) single point of a molecule in the DFT code, with a search for lower electronic states, 2 runs (2 atoms): 12 to 36 s each on 8 vCPUs (AMD EPYC, Intel Xeon).", "ωB97M-V single point of a molecule in the DFT code, with a search for lower electronic states, 2 runs (2 atoms): 30 to 110 s each on 8 vCPUs (AMD EPYC, Intel Xeon).", "rev-vdW-DF2 single points on 5 structures in the DFT code, with a search for lower electronic states (118 atoms): 591 s on 16 vCPUs (AMD EPYC).", "RPBE single points on 5 structures in the DFT code, with a search for lower electronic states (118 atoms): 597 s on 16 vCPUs (Intel Xeon).", "HSE06-D3(BJ) single points on 5 structures in the DFT code, with a search for lower electronic states (118 atoms): 4,340 s on 16 vCPUs (AMD EPYC).", "ωB97M-V single points on 5 structures in the DFT code, with a search for lower electronic states (118 atoms): 11,969 s on 16 vCPUs (AMD EPYC).", "r²SCAN+rVV10 force constants by finite differences in the DFT code, 7 runs (114 to 118 atoms): 955 to 3,727 s each on 16 vCPUs (AMD EPYC, Intel Xeon).", "r²SCAN+rVV10 force constants by finite differences in the DFT code, 2 runs (2 atoms): 25 to 94 s each on 8 vCPUs (AMD EPYC, Intel Xeon).", "HSE06-D3(BJ) single point, with a search for lower electronic states (118 atoms): 25 s on one H100.", "ωB97M-V single point, with a search for lower electronic states (118 atoms): 59 s on one H100."]}